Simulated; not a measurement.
{"formula": "W3O8", "space_group": "Cmmm", "property": "optical response and colour of a metal", "method": {"name": "r²SCAN+U (U = 3 eV on W)", "program": "dft", "known_error": "In our tests on 21 metals, its reflectance near 633 nm missed the measured one by 4 percentage points in the median, but by 19 to 28 in copper, TiN and AuAl₂, and in an earlier test by 38 in VN."}, "notes": ["The spectrum is that of independent particles, without local fields or spin–orbit coupling. The free electrons' damping isn't calculated, but taken as 0.1 eV. The transitions between bands are smeared by 0.1 eV, and their lifetimes, which would smooth peaks and dips, are left out.", "A reflectance is a flat surface's at normal incidence, and the colour is that of its mirror reflection in daylight. They and ε are means over polarisations. The film is free-standing and has that mean ε, and the sunlight is AM1.5G. The sphere is far smaller than the wavelength, and a value for a range is a mean over photon energy. The dip is the lowest clear local minimum from 390 to 750 nm, and its place is only rough.", "The lowest plasmon is taken as the first energy at which ε₁ rises through zero with an ε₂ under 2, or under 5 if that zero is sharp. The strongest peak of energy loss can lie far higher.", "The remaining notes are on the crystal's structure and ground state.", "The magnetic orders were compared without spin–orbit coupling, which is strong on W, and can change which is lowest.", "r²SCAN+U can choose the wrong magnetic order, or give one to a crystal that really has none.", "A U can give moments to a compound with one d electron that really has none, as it does the metal SrVO₃, and VO₂, whose ions really pair."], "caution": "Some of these results are doubtful; see the notes after them.", "structure": {"cell": {"a": 6.367, "b": 10.494, "c": 3.788}, "sites": [["W", "2a", 0, 0, 0], ["W", "4i", 0, 0.3156, 0], ["O", "2b", 0.5, 0, 0], ["O", "2d", 0, 0, 0.5], ["O", "4j", 0, 0.3102, 0.5], ["O", "8p", 0.1855, 0.1516, 0]], "relaxed_in": "r²SCAN+U (U = 3 eV on W)", "starting_structure": "a calculated one from the Materials Project"}, "values": {"unscreened_plasma_energy_of_free_electrons_eV": 3.08, "least_unscreened_plasma_energy_over_polarisations_eV": 1.11, "polarisation_of_plasmon_and_onset": "along c", "lowest_plasmon_eV": 1.94, "interband_onset_eV": 3.2, "width_of_clear_window_above_plasmon_eV": 1.25, "reflectance_percent": {"450 nm": 16, "550 nm": 9, "633 nm": 13, "650 nm": 18}, "permittivity_at_633_nm": {"ε1": 2.3, "ε2": 1.3}, "dip_in_reflectance": {"wavelength_nm": 590, "reflectance_percent": 8}, "interband_ε2": {"0.5 eV": 3.6, "0.75 eV": 4.2, "1 eV": 4.6, "1.25 eV": 3.7, "1.5 eV": 2.4, "2 eV": 1.0, "3 eV": 0.41, "5 eV": 6.2}, "colour_CIELAB": {"L*": 38, "a*": 8, "b*": -15, "C*": 17}, "sunlight_absorbed_by_an_opaque_piece_percent": 69, "daylight_through_a_10_nm_film_percent": 91, "width_of_hyperbolic_range_eV": 1.33, "absorption_of_a_small_sphere_in_water_um2_per_um3": {"400 to 700 nm": 3.4, "700 to 1350 nm": 19}, "mean_interband_ε2_from_800_to_2500_nm": 3.8}, "ground_state": {"method": "r²SCAN+U", "program": "dft", "energy_above_hull_meV_per_atom": 14, "magnetic_order": "ferromagnetic"}, "notes_on_the_results": {"notes": ["The free electrons' plasma energy is 3.08 eV (1.1 along a, 1.2 along b and 5.1 along c). The plasmon is given for light polarised along c, where the crystal conducts best. With the transitions between bands, the lowest plasmon lies at 1.94 eV, where that polarisation's ε₁ rises through zero and ε₂, with the free electrons' part, is 0.59. By axis, the lowest plasmons are: none under 8 eV (a zero at 0.42 eV is too damped) along a, none under 8 eV (a zero at 0.29 eV is too damped) along b and 1.94 eV along c.", "Up to 8 eV, the mean ε₂ of the transitions between bands has local peaks of 4.6 at 1.0 eV, 7.7 at 4.4 eV and 7.5 at 5.3 eV. For light polarised along c, the ε₂ of the transitions between bands first reaches 1 at 3.20 eV. It stays under 1 from the plasmon up to 3.20 eV, which is a clear window of 1.25 eV.", "At 633 nm, depending on the polarisation, it reflects 13% along a, 11% along b and 15% along c, a contrast of 4 points.", "Between 0.5 and 5 eV, a small sphere of it in water absorbs with its most prominent peak at 1.60 eV, where its cross-section for each volume is 67 μm² per μm³ and ε is −3.5 + 0.94i for the polarisation that absorbs most. The sphere's plasmon needs ε₁ near −3.5 and a small ε₂.", "From 0.53 eV to 1.86 eV the crystal is hyperbolic: ε₁ is negative for one polarisation and positive for another, and in both larger in size than ε₂. The loss matters least at 1.08 eV, where ε is 5.6 + 2.8i along a, 3.7 + 11i along b and −15 + 2.3i along c. Its lower end is set by the positive ε₁, and just beyond it ε is 9.3 + 9.5i along b. Its upper end is set by the negative ε₁, and just beyond it ε is −0.61 + 0.64i along c.", "These are the figures of the magnetic order that is given, and can change much with that order. The plasma energy and colour can be far off if the moments are false. Its free electrons move almost only along one direction. Such a metal often opens a gap by a Peierls distortion, which needs a larger cell or less symmetry than the relaxation allows.", "The remaining notes are on the crystal's structure and ground state.", "The crystal comes out as a metal with its U, which suits insulators: a U favours moments, and an order of charges or orbitals that would open a gap can be missed.", "A U works against bonds between atoms of Mo or W, and favours moments in their place: in our tests with r²SCAN, it removed the pairs of MoO₂'s measured structure, and took the real La₂Mo₂O₇ from 9 to 67 meV per atom above the hull. Here such atoms have moments and lie near enough to bond, so those moments, the structure and any gap may be false, and the crystal may seem more stable than it is."]}, "run_times": {"this_property": ["r²SCAN+U single point with independent-particle optics (11 atoms, 704 k-points, 57 empty bands, spin-polarised): 15 min on 16 vCPUs (AMD EPYC)."]}}